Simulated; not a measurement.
{"film": "amorphous In–Ta oxide (In:Ta = 5:1)", "defect": "one H in an oxygen vacancy", "series": "Single H atoms in oxygen vacancies in amorphous In–Ta oxide (In:Ta = 5:1), from site to site", "method": "Plane-wave PAW DFT in our DFT code, at the one k-point (¼, ¼, ¼) and at the film's own fixed lattice. r²SCAN found the structures, with the middle of a smooth cutoff at 330 eV in the searches and then at 540 eV. HSE06, DD-PBE0 and HISS are single points at those structures, at 510 eV. DD-PBE0 has 1/ε∞ = 0.243 of exact exchange, by the film's calculated ε∞, and HISS is a double range-separated hybrid. An even number of electrons was relaxed without spin, and then tested for a lower magnetic state in r²SCAN, but in the hybrids' single points only at saddles with a narrow gap, and where Ta has about a fifth or more of r²SCAN's highest filled level. \"HSE06, relaxed\" is no single point, but has each structure converged again in HSE06. At each charge DFT relaxed starting structures about the site, and for a full shell that stayed there a learned potential proposed more. The lowest form at the site was taken, which needn't be the lowest in the cell. Where hops were searched, it then settled, step by step, into any lower minimum that it reaches with its electrons kept, either over less than 0.2 eV or, if that minimum is no hop away, by a way no higher than its lowest hop. Values are for the settled form unless they say otherwise. No search was made for single electrons on one or two Ta ions, which r²SCAN may not hold. Only forms with the H on metal were searched, and a hydroxyl beside trapped electrons may lie lower, as one did by 1.1 eV in r²SCAN in a cell of amorphous SnO₂. Further electrons count as the defect's if a metal within 4.2 Å of the H has a good share of them, so their trap may be a new bond beside it. Some starts at −1 moved metals, an O or the H by 1 to 3 Å to make room for one, and how fast such a form arises is unknown. The learned potential followed up only the first round of those starts, and only where that gave a new or lower form. A formation energy has the Fermi level at the conduction edge, counts O from ½O₂ and H from ½H₂ at rest, and has Kumagai and Oba's correction for a charge's images. A level (q/q′) is the Fermi level at which those charges tie. Levels are counted from the same method's conduction edge in the perfect cell, with its atoms at rest, so a negative one is in the gap and a positive one in the band. That edge is at Γ, from a 2×2×2 mesh. Electrons that spread over more than a quarter of the atoms are the band's, and give no value. Atoms' shares and charges, lengths and harmonic wavenumbers are r²SCAN's. A free energy adds the ideal gas and three modes for each atom that comes or goes, and no other change in the film's vibrations or edges. To see whether the glass itself had relaxed, each full shell's form was undone, with any missing O put back in the best of up to 25 holes. A form one hop away wasn't, and may include such a gain. It's the end of one of the lowest few hops, and others may end lower. A metal counts as bonded to O and to H within 2.65 and 2.45 Å for In and 2.6 and 2.3 Å for Ta. A bond to O is broken or made if it passes that by 0.15 Å on both sides. Coordinates are in Å from the O, the vacant site, the H or the middle of two H.", "film's_making": "The film is modelled by 6 cubic and periodic cells of 160 atoms, with no surface and no hydrogen of their own. They're fully oxidised (In at +3, Ta at +5), so no cation dopes them, and they have no carriers. A learned potential cooled each from a melt, at 30 K/ps from 1,900 to 700 K, at no pressure. Its cations began mixed at random, and cells so small can't show whether they would separate. r²SCAN relaxed the cells to zero pressure, though a cube keeps a shear stress, mostly of 1 to 2 GPa, and aged them: it put a vacancy (neutral, and +2) or a proton at each O, or a hydride beside each metal atom, relaxed, undid that and relaxed again, and kept forms that were over 0.04 eV lower with no O–O or metal–metal bond. A wider search can still find lower ones. A sputtered or ALD film isn't made so, and its structure may differ.", "known_errors": "A random sample of defects was repeated, across some tens of amorphous oxides of In or Sn with various other cations. At the same structures, 34 r²SCAN levels differed in VASP by 0.03 eV, and 70 formation energies by 0.05 (root mean squares; 2 and 4% of the gap). From each method's conduction edge, 136 levels lay on average 0.53 eV higher in r²SCAN than in the RPA with G₀W₀'s edge, and 0.38 higher in HSE06 (20 and 14% of G₀W₀'s gap). DD-PBE0's and HISS's differed from the RPA's by 2 and 4% of it (root mean squares), though their gaps are 19 and 23% wider. None of those was a one-electron level, or that of a hydroxyl's own search. The following tests are of the same methods in amorphous In–Ga–Zn oxides, and not in this film. At 34 sites r²SCAN's search was repeated with twice the effort and another seed. Of their 60 forms, 49 kept their energy within 0.05 eV. Seven came out lower, by up to 0.4 eV (about 30% of r²SCAN's gap), and four higher, by up to 0.75. Forms in five compositions were relaxed again in cells eight times as large, in r²SCAN at the lower cutoff and with no new search. Some bare vacancies then gave their electrons to the band, and fell by 0.4 to 1.5 eV (30% of r²SCAN's gap or more), so the small cell can hold forms that a film wouldn't. They were all three neutral ones whose filled level lay within 0.3 eV of the conduction edge, three of 13 from there to 0.7, and seven of nine at +1 within 0.6, but none of 13 deeper forms. With electrons kept at the defect, 39 levels moved by 0.05 eV (root mean square; 4% of that gap), and 81 formation energies by 0.06, but 20 others, in which more than five atoms move over 0.5 Å, by 0.18 (15%). Those tests were made before starts that rearrange the film were added at −1. With about twice the starts, that form's energy then stayed within 0.05 eV at 11 of 16 sites, fell at two, by up to 0.7 eV (about half of r²SCAN's gap), and rose at three, by up to 0.5. In cells eight times as large, 20 forms with two electrons trapped beside one H were relaxed again too. Five of the nine whose filled level lay over r²SCAN's conduction edge or within 0.3 eV of it gave them to the band, but none of 11 deeper ones. With their electrons kept, their levels moved by 0.05 eV (root mean square; 3% of r²SCAN's gap).", "lab_check": "Nothing that this method gives for defects in this film has been checked against measurements. Against six measured amorphous oxides with Sn or Mg, HSE06's gaps were on average 31% too narrow, and HISS's and DD-PBE0's 12 and 15% off (root mean squares). What follows is of the same method in oxides of In, Ga and Zn alone. We found no measured thermodynamic level or formation energy of this defect in an amorphous film, so those and their trends with composition are unchecked. In crystalline ZnO, r²SCAN makes H on an O site a shallow donor, as is observed. Five of hydrogen's harmonic wavenumbers in crystalline ZnO and In₂O₃ were 5.3% from measured ones in r²SCAN (root mean square, with the stretches' anharmonicity taken out), which just misses our bar of 5%. This defect's two were 8% low and 5% high. HSE06's gap of amorphous InGaZnO₄ is 21% under measured ones, and DD-PBE0's and HISS's are 8 to 9% over.", "cell": {"atoms": "In50 Ta10 O100", "side_Å": 12.8, "film's_density_g/cm³": 7.25}, "site": "cell 2, site 88 (In3), an O that was chosen at random, apart from its cell's others", "that_O_in_the_perfect_film": {"its_metals_(and_how_many_O_each_has)": "In at 2.02 Å (5 O), In at 2.12 Å (6 O), In at 2.26 Å (6 O)", "electron's_potential_energy_over_the_mean_at_O_eV": 0.73, "atoms_within_3.5_Å_xyz": "O 0.00 0.00 0.00; In 1.85 0.46 0.69; In -1.03 -0.21 -1.84; In -1.33 1.59 0.89; O -2.60 0.13 -0.06; O 0.84 2.44 0.76; O -1.35 -2.26 -1.40; O -0.65 1.82 -2.37; O 0.94 -0.35 -2.96; O -1.16 0.86 2.78; O -0.39 -1.73 2.63; In -2.55 -1.95 0.48; O 2.35 -2.09 -1.14; O 2.59 -1.45 1.77"}, "cell's_gap_eV": {"r²SCAN": 1.68, "HSE06": 2.7, "DD-PBE0": 3.35, "HISS": 3.69, "HSE06, relaxed": 2.76}, "calculated_static_permittivity_in_the_correction": 18.8, "those_methods_agree_on_it": true, "note_on_the_runs": "A run of rough relaxations has up to four, with the time of all and the steps of the longest.", "run_times": ["rough r²SCAN relaxations of a search, in our DFT code, 30 runs (160 atoms): 75 to 2,437 s each on 4 vCPUs (AMD EPYC, Intel Xeon).", "relaxations with a learned potential, and not DFT, 2 runs (160 atoms): 4 to 9 s each on one shared H100.", "r²SCAN relaxation and single point, in our DFT code, 3 runs (160 atoms): 281 to 542 s each on 8 vCPUs (AMD EPYC, Intel Xeon).", "single points in HSE06, DD-PBE0, HISS, with the search for lower states, in our DFT code, 2 runs (160 atoms): 46 s each on one H100.", "HSE06 relaxation and single point, in our DFT code, 2 runs (160 atoms): 26 to 27 s each on one H100.", "r²SCAN force constants by finite differences, in our DFT code, 3 runs (160 atoms): 299 to 450 s each on 8 vCPUs (Intel Xeon).", "the molecule O₂ in each method, in our DFT code (2 atoms): 53 s on one H200.", "the molecule H₂ in each method, in our DFT code (2 atoms): 69 s on one H200.", "single points in HSE06, DD-PBE0, HISS, with the search for lower states, in our DFT code (160 atoms): 1,148 s on 16 vCPUs (Intel Xeon).", "HSE06 relaxation and single point, in our DFT code (160 atoms): 706 s on 16 vCPUs (Intel Xeon).", "single points in r²SCAN, HSE06, DD-PBE0, HISS, with the search for lower states, in our DFT code (160 atoms): 4,972 s on 32 vCPUs (Intel Xeon).", "single points in HSE06, with the search for lower states, in our DFT code (160 atoms): 41 s on one H100."]}